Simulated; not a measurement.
{"formula": "SrP7", "space_group": "P2_1/c", "property": "surface energy and band edges", "of": {"face": "(0 0 1)", "termination": "P, with Sr at 0.11 Å beneath it as cut"}, "method": {"name": "r²SCAN on a slab, with HSE06 for the band edges that are marked so", "program": "dft", "known_error": "In our tests on ten faces, ionisation energies were on average 0.4 eV off in HSE06 and 0.8 in r²SCAN, and up to 1.1 and 1.7 too low (MgO), and seven faces' affinities 0.3 and 0.4 eV off on average, and up to 0.9 and 1.2; the surface energy is untested."}, "notes": ["The band edges are the crystal's own, and leave out the face's states in the gap.", "The cut breaks 9.6 Sr–P (3.15 to 3.30 Å) and 3.2 P–P (2.19 Å) bonds per nm², for the two new faces together.", "The slab is bare and stoichiometric. A learned potential (PET-OMat) chose its cut and starting positions, from which r²SCAN relaxed it, with its middle held. A reconstruction may have been missed.", "The remaining notes are on the crystal's structure and ground state.", "The gap in r²SCAN is typically 20 to 30% too narrow, by our tests."], "values": {"surface_energy_J_per_m2": 0.72, "ionisation_energy_eV": 4.52, "electron_affinity_eV": 3.26, "ionisation_energy_hse06_eV": 4.77, "electron_affinity_hse06_eV": 3.07, "gap_at_face_eV": 0.7, "empty_surface_states_below_conduction_bottom_eV": 0.56, "tensile_surface_stress_averaged_over_directions_N_per_m": 0.3, "outer_atoms_move_out_from_slab_middle_A": {"P": 0.0}}, "structure": {"cell": {"a": 10.847, "b": 5.758, "c": 13.675, "beta": 124.22}, "sites": [["Sr", "4e", 0.2475, 0.1066, 0.2868], ["P", "4e", 0.0003, 0.537, 0.9199], ["P", "4e", 0.0432, 0.2033, 0.8699], ["P", "4e", 0.2125, 0.0526, 0.0433], ["P", "4e", 0.2157, 0.7053, 0.975], ["P", "4e", 0.3708, 0.5936, 0.277], ["P", "4e", 0.4119, 0.5638, 0.1378], ["P", "4e", 0.4167, 0.2163, 0.0708]], "relaxed_in": "r²SCAN", "starting_structure": "a guess, made by putting other elements into another crystal's structure, and relaxing or resizing it with learned potentials", "slab": {"atoms": 64, "thickness_A": 22.6, "surface_cell": {"a": 5.76, "b": 10.85, "gamma": 90.0}}}, "ground_state": {"method": "r²SCAN", "program": "dft", "energy_above_hull_meV_per_atom": 0, "magnetic_order": "none"}, "notes_on_the_results": {"notes": ["Another cut of this face gives 0.7 J/m²."]}, "run_times": {"this_property": ["The learned potential PET-OMat, first guess at the structure, which DFT may not use (32 atoms): 12 s on 4 vCPUs (Intel Xeon).", "The learned potential PET-OMat, screening and relaxations of candidate slabs, 3 runs (at most 128 atoms): from 71 s (1 face) to 8.2 min (13 faces) on 16 vCPUs, summing to 11 min.", "r²SCAN relaxation in a fixed cell, 10 runs (cell with vacuum): from 13 s (64 atoms, 3 k-points, 6 steps) to 3.2 min (64 atoms, 28 k-points, 7 steps) on 16 vCPUs, summing to 8.6 min.", "r²SCAN single point, 15 runs: from 13 s (32 atoms, 45 k-points) to 1.8 min (96 atoms, 8 k-points, cell with vacuum) on 16 vCPUs, summing to 11 min.", "r²SCAN single point (32 atoms, 6 k-points, cell with vacuum): 49 s on 4 vCPUs (Intel Xeon).", "r²SCAN single point with band energies, 3 runs: from 6 s (32 atoms, 30 k-points, bands at 1 k-point) to 3.4 min (96 atoms, 8 k-points, bands at 18 k-points, cell with vacuum) on 16 vCPUs, summing to 4.3 min.", "r²SCAN single point with band energies (32 atoms, 12 k-points, bands at 1 k-point): 35 s on 4 vCPUs (Intel Xeon).", "HSE06 single point with band energies (32 atoms, 18 k-points, bands at 5 k-points): 51 s on 32 vCPUs (Intel Xeon).", "HSE06 single point, 4 runs (cell with vacuum): from 1.8 min (32 atoms, 8 k-points) to 2.4 min (64 atoms, 3 k-points) on 16 vCPUs (Intel Xeon), summing to 8.4 min.", "Together these used 12 vCPU-hours.", "These runs were for 4 cuts of its faces together."]}}